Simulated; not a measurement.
{"formula": "Cs3Bi(AsO4)2", "space_group": "P-3m1", "property": "refractive index and optical absorption", "method": {"name": "r²SCAN by independent particles, moved to HSE06's gap, without excitons, local fields, phonons or spin–orbit coupling", "program": "dft", "known_error": "In our tests on 54 crystals with direct gaps over 1.2 eV, it missed the refractive index measured below the gap by 3% on average, while Abbe numbers were about a quarter too high, and absorption near the edge was often only half the measured."}, "notes": ["If p, d or f levels of Bi form a band edge, spin–orbit coupling mixes them, which can brighten a weak or forbidden transition, though not one that parity forbids, and can shrink the spread between polarisations.", "The onsets share the error of HSE06's gap. In our tests on 56 compounds of Tl, Pb or Bi, HSE06 without spin–orbit coupling missed the measured gap by 0.5 eV on average, and was usually too wide.", "The remaining notes are on the crystal's structure and ground state.", "With spin–orbit coupling a gap in r²SCAN is usually too narrow, so it needn't be nearer the real one than the gap without."], "caution": "Some of these results are doubtful; see the notes after them.", "structure": {"cell": {"a": 6.071, "c": 8.631}, "sites": [["Cs", "1a", 0, 0, 0], ["Cs", "2d", "1/3", "2/3", 0.249], ["Bi", "1b", 0, 0, 0.5], ["As", "2d", "1/3", "2/3", 0.7238], ["O", "2d", "1/3", "2/3", 0.9165], ["O", "6i", 0.1801, 0.8199, 0.6586]], "relaxed_in": "r²SCAN", "starting_structure": "a calculated one from the Alexandria database"}, "values": {"refractive_index_at_long_wavelengths": 1.8, "electronic_permittivity": 3.24, "refractive_index_at_589_nm": 1.83, "birefringence_at_long_wavelengths": 0.006, "birefringence_at_589_nm": 0.006, "abbe_number": 34, "onset_of_direct_absorption_at_1_per_μm_eV": 5.08, "onset_above_band_gap_eV": 1.02, "onset_of_direct_absorption_at_10_per_μm_eV": 5.36, "direct_absorption_at_589_nm_per_μm": 0, "efficiency_of_an_ideal_solar_cell_0.5_μm_thick_by_direct_absorption_percent": 0.0}, "ground_state": {"method": "r²SCAN", "program": "dft", "energy_above_hull_meV_per_atom": 0, "magnetic_order": "none"}, "notes_on_the_results": {"notes": ["Every transition is moved up by 1.03 eV, which makes the least direct gap 4.55 eV, as in HSE06. The band gap in HSE06 is 4.06 eV, and without phonons nothing is absorbed between the two.", "The transition across r²SCAN's least direct gap, at A, is weak: its Kane energy 2|p|²/m is 0.02 eV, as a mean over polarisations (0.03 across c and 0.00 along c). That is summed over the 2 transitions within about 0.03 eV of the lowest. The first transition at that point whose mean Kane energy is 1 eV or more lies 0.65 eV higher.", "Direct absorption that is under 1 per μm, but can still matter in a thick piece, begins at the least direct gap of 4.55 eV.", "Some polarisation reaches 1 per μm at 5.05 eV, and at 5.32 eV all of them do, a spread of 0.28 eV. By axis, it is first reached at 5.32 eV across c and 5.05 eV along c.", "Up to 12 eV, the mean ε₂, smoothed by 0.1 eV, has peaks of 3.6 at 7.0 eV, 2.9 at 9.7 eV and 3.0 at 10.8 eV.", "Spin–orbit coupling, which is left out, narrows the least direct gap by 0.48 eV, and may move the onsets by as much.", "The remaining notes are on the crystal's structure and ground state.", "Without spin–orbit coupling, a wide gap in r²SCAN of an oxide of Bi is typically within about 10% of the measured edge of absorption."]}, "run_times": {"this_property": ["HSE06 single point with band energies (14 atoms, 18 k-points, bands at 3 k-points): 15 s on 16 vCPUs (AMD EPYC).", "r²SCAN single point with independent-particle optics (14 atoms, 72 k-points, 114 bands, k·p interpolation between the k-points): 37 s on 4 vCPUs (AMD EPYC).", "r²SCAN single point with independent-particle optics (14 atoms, 72 k-points, 1 k-point for the optics, 29 empty bands): 11 s on 4 vCPUs (AMD EPYC).", "Together these used 7.2 vCPU-minutes."]}}